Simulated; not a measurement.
{"formula": "Y2SnAt2", "space_group": "R-3m", "property": "one free layer's structure and bands, and the energy to peel it off the crystal", "method": {"name": "r²SCAN+rVV10, with HSE06 for the gap that is marked so", "program": "dft", "known_error": "In our tests its exfoliation energies lay within the wide scatter of measurements for three crystals and 35% under the one measurement for a fourth, the gaps of 11 monolayers were on average a fifth narrower than tunnelling spectra give on a substrate (which itself narrows them), and the ionisation energies of three dichalcogenides were within 0.15 eV of the usual values on a substrate, so that with the narrow gaps their affinities came out 0.4 to 0.6 eV too large, while wide-gap BN's ionisation energy was 1.5 eV too small. Those tests were all without HSE06."}, "notes": ["The layer's other figures leave out spin–orbit coupling.", "The layer was relaxed with about 14 Å of vacuum between its images, keeping its symmetry, and wasn't tested for distortions or unstable vibrations. Its cell is converged to about 0.3% by its stress, with any steps made between relaxations in fixed cells.", "The space group and the ground state are the bulk crystal's, as are the sizes of the errors in the later notes, though their warnings about the method hold for the layer too.", "The remaining notes are on the crystal's structure and ground state.", "Nearly all the compounds of At from which the hull is built are copies of like elements' compounds, so a missing competing phase is likelier than usual.", "Spin–orbit coupling, left out unless a result names it, is strong in At. In our r²SCAN tests it raised four astatides' formation energies by 0.2 eV per At atom, lowered KAtF₄'s by as much, and narrowed the astatides' gaps by up to 0.9 eV.", "With spin–orbit coupling a gap in r²SCAN+rVV10 is usually too narrow, so it needn't be nearer the real one than the gap without."], "caution": "Some of these results are doubtful; see the notes after them.", "structure": {"free_layer": {"layer_group_in_its_standard_setting": "p-3m1", "cell": {"a": 4.405, "b": 4.405, "gamma": 120.0}, "columns": ["element", "x", "y", "height_Å"], "atoms": [["Y", 0.6667, 0.3333, -1.664], ["Y", 0.3333, 0.6667, 1.664], ["Sn", 0.0, 0.0, 0.0], ["At", 0.3333, 0.6667, -3.711], ["At", 0.6667, 0.3333, 3.711]], "relaxed_in": "r²SCAN+rVV10"}, "bulk_crystal": {"cell": {"a": 4.405, "c": 32.589}, "sites": [["Y", "6c", 0, 0, 0.3844], ["Sn", "3a", 0, 0, 0], ["At", "6c", 0, 0, 0.2196]], "relaxed_in": "r²SCAN+rVV10", "starting_structure": "a guess, made by putting other elements into another crystal's structure, with its cell estimated from like compounds, by learned potentials and a fit to DFT's volumes"}}, "values": {"exfoliation_energy_meV_per_Å2": 14.4, "exfoliation_energy_meV_per_atom": 48, "layer_band_gap_eV": 0.24, "layer_gap_is_direct": false, "layer_least_direct_gap_eV": 0.75, "layer_valence_top_at": "Γ", "layer_conduction_bottom_at": "M", "layer_band_gap_hse06_eV": 0.4, "layer_band_gap_with_spin_orbit_eV": 0.0, "layer_ionisation_energy_eV": 4.15, "layer_electron_affinity_eV": 3.91, "layer_magnetic_order": "none", "layer_thickness_between_outermost_nuclei_Å": 7.42, "layer_strain_when_freed_percent": 0.0, "layer_spacing_in_the_crystal_Å": 10.86, "shortest_contact_between_layers_Å": 4.28}, "ground_state": {"method": "r²SCAN+rVV10", "program": "dft", "energy_above_hull_meV_per_atom": 0, "magnetic_order": "none"}, "notes_on_the_results": {"notes": ["Where the edges lie is less sure than the gap, since other valleys may come close.", "In HSE06, by the DFT code, at the same positions and without spin–orbit coupling, the layer's gap is 0.40 eV, indirect by 0.57 eV. The crystal's gap in HSE06 is 0.35 eV.", "In the DFT code's r²SCAN+rVV10, the layer's gap is none, or under 0.05 eV, with spin–orbit coupling and 0.24 eV without. The coupling may have inverted the bands, which wasn't tested.", "The shortest contact between the crystal's layers is At–At, which may be partly a chemical bond, unlike those in the van der Waals crystals of our tests.", "The remaining notes are on the crystal's structure and ground state.", "In r²SCAN+rVV10, a gap as narrow as this crystal's is often half the real one, or less.", "Spin–orbit coupling takes the ground state's density of states at the Fermi level from 0.00 to 0.09 per eV per atom."]}, "run_times": {"this_property": ["r²SCAN+rVV10 single point, 9 runs (5 atoms): from 19 s (49 k-points, cell with vacuum) to 58 s (49 k-points, spin-polarised, cell with vacuum) on 4 vCPUs (Intel Xeon), summing to 4.6 min.", "r²SCAN+rVV10 relaxation in a fixed cell (5 atoms, 49 k-points, cell with vacuum, 3 steps): 51 s on 4 vCPUs (Intel Xeon).", "r²SCAN+rVV10 single point with band energies, 4 runs (5 atoms, 49 k-points, cell with vacuum): from 24 s (bands at 13 k-points) to 31 s (bands at 39 k-points) on 4 vCPUs (Intel Xeon), summing to 1.8 min.", "HSE06 single point with band energies, 4 runs (5 atoms): from 35 s (36 k-points, bands at 1 k-point, cell with vacuum) to 71 s (36 k-points, bands at 5 k-points, cell with vacuum) on 16 vCPUs (Intel Xeon), summing to 3.3 min.", "r²SCAN+rVV10+SOC single point with band energies (5 atoms, 36 k-points, bands at 8 k-points, cell with vacuum): 27 s on 16 vCPUs (Intel Xeon).", "Together these used 89 vCPU-minutes."]}}